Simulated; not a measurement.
{"property": "migration barrier of a dopant or an impurity", "host": "SiO2", "host_structure": "α-quartz", "guest": "Sb", "defect": "interstitial Sb", "charge": -1, "unpaired_electrons": 0, "choice_of_charge": "A rough first look in r²SCAN tried the charges +5, +3, +1 and −1, and set aside +5, for which it had no lowest form that held its carriers. This one was taken as the lowest of the rest over part of the gap. It needn't be the stable one at a given Fermi level.", "definition": "The highest point of the lowest path that was found on which the guest can travel without end in at least one direction, counted from the defect's lowest form (a form is a relaxed local minimum), at a fixed charge and spin. As for diffusion in equilibrium, the path needn't pass through that form, though a guest that starts there has to get out of it first. The guest may take a host atom's site while that atom stays beside it (within 3.3 Å for the lowest form, unless the path has a lower one, and about 4.7 Å on the way, or 0.3 Å more in the larger cell). It leaves out the energy to form the defect, and any trapping at others.", "method": "Plane-wave PAW DFT in our DFT code, on the host's r²SCAN lattice, with the supercell fixed and all atoms free. Forms were relaxed from many starts and joined by climbing-image elastic bands, in r²SCAN at 420 eV, in 72 sites with one mean-value k-point. The search then went on from its low forms and hops in 243 sites with the Γ point. In all it took 203 relaxations and 223 bands in r²SCAN. r²SCAN's barrier is from single points on the deciding structures, at 520 eV with one mean-value k-point. HSE06's adds to each of those the change from r²SCAN to HSE06 in the 72-site cell, where both relaxed the forms and the bands. HSE06 had no search of its own. The barrier has no spin polarisation. Single points at 420 eV, with the searches' k-points, then tested the lowest form and the highest saddle against r²SCAN's triplet and, if that lay under 2.5 eV above, against a start with opposite spins. Warnings about magnetism can come from those. A charged cell has a uniform background, and no correction, which would nearly cancel in a barrier. There is no zero-point, thermal, spin–orbit or added dispersion term.", "known_errors": "Against measured barriers of interstitials, r²SCAN missed 13 in covalent semiconductors, mostly silicon, by 0.11 eV on average (at worst 0.75 too low); 5 of H, Li and He in TiO₂, SnO₂ and In₂O₃ by 0.42 eV on average (at worst 1.15 too low); and 10 loosely measured ones, most in nitrides, by 0.43 eV on average (at worst 1.15 too low). HSE06 did about as well. None was of a halogen or in HfO₂, ZrO₂ or Al₂O₃, and a measured barrier can include trapping or be along a harder direction. The search can miss a lower form or path. A second one, with other random starts and twice the effort, moved 3 of 97 barriers by over 0.1 eV. VASP, on the same structures, came within 0.02 eV of 18 r²SCAN barriers of closed-shell defects in hosts with a gap, on average, and 0.11 at worst.", "doubts": ["Some of these results are doubtful; see the notes after them."], "migration_barrier_eV": {"r2SCAN": 0.87, "HSE06": null}, "r2SCAN_barrier_is_for_travel": "along [0 0 1]", "why_null": {"HSE06": "In the smaller cell the highest point of its hop was an end that had to be held in place, so HSE06's change wasn't taken at a saddle."}, "directions": {"about": "These are r²SCAN's as relaxed, and those by extent count from form A. Directions and planes are in the conventional cell, and stand for their equivalents, which together may span more dimensions than one path does. All but the lowest had a lighter search, and so are upper bounds.", "r2SCAN_barriers_by_extent_of_travel_eV": {"along [0 0 1]": 0.87}}, "path": {"about": "Structures and energies here are r²SCAN's as relaxed, before the final single points, and energies count from form A. A letter stands for all of a form's copies by symmetry, and a hop may be taken either way. Up to five of the lowest forms are listed, with those on the path. Other atoms than those named may lie well off their sites.", "forms": {"A": {"r2SCAN_energy_eV": 0.0, "is": "Sb between the sites, with a displaced O atom 2.0 Å from it. Nearest to the guest are 1 O at 2.05 Å and 1 Si at 2.46 Å."}, "B": {"r2SCAN_energy_eV": 0.18, "is": "Sb between the sites. Nearest to the guest are 1 O at 2.04 Å and 1 Si at 2.40 Å."}, "C": {"r2SCAN_energy_eV": 0.24, "is": "Sb between the sites. Nearest to the guest are 1 O at 2.07 Å and 1 Si at 2.41 Å."}, "D": {"r2SCAN_energy_eV": 0.29, "is": "Sb between the sites. Nearest to the guest are 1 O at 2.09 Å and 1 Si at 2.38 Å."}, "E": {"r2SCAN_energy_eV": 0.29, "is": "Sb between the sites. Nearest to the guest are 2 O at 2.35 to 2.36 Å and 2 Si at 2.55 Å."}}, "hops": [{"hop": 1, "between": ["E", "A"], "largest_moves": "Sb by 0.9 Å and O by 0.8 Å", "r2SCAN_energies_along_it_eV": [0.29, 0.31, 0.24, 0.19, 0.15, 0.05, 0.01, 0.0]}, {"hop": 2, "between": ["A", "C"], "largest_moves": "Sb by 2.3 Å, O by 1.5 Å, O by 1.4 Å, O by 1.2 Å and O by 1.1 Å", "r2SCAN_energies_along_it_eV": [0.0, 0.08, 0.44, 0.76, 0.87, 0.76, 0.68, 0.48, 0.4, 0.27, 0.24], "is_the_highest": true}, {"hop": 3, "between": ["C", "A"], "largest_moves": "Sb by 1.8 Å, O by 1.5 Å, O by 1.2 Å, O by 1.1 Å and O by 1.1 Å", "r2SCAN_energies_along_it_eV": [0.24, 0.26, 0.31, 0.44, 0.7, 0.69, 0.72, 0.38, 0.08, 0.0]}], "a_sequence_of_hops_that_repeats": [1, 1, 2, 3], "at_the_highest_saddle": "Nearest to the guest are 2 O at 2.33 to 2.35 Å, 2 Si at 2.47 to 2.66 Å and 2 O at 2.78 to 2.87 Å."}, "r2SCAN_as_relaxed_by_sites_in_the_supercell_eV": {"72": 0.53, "243": 0.87}, "structures": {"about": "The cells are the host's r²SCAN ones. The atoms are those within 4.5 Å of the guest, in Å from it, as r²SCAN relaxed them. The saddle needn't lie beside the lowest form.", "space_group": "P3_221 (154)", "conventional_cell_ang": [[4.921, 0.0, 0.0], [-2.46, 4.262, 0.0], [0.0, 0.0, 5.416]], "supercell_ang": [[-7.381, 12.785, 0.0], [-7.381, -12.785, 0.0], [0.0, 8.523, 16.249]], "lowest_form": ["Sb 0.00 0.00 0.00", "O -0.22 -1.86 -0.85", "Si 1.24 -1.45 1.56", "O 0.22 2.68 0.81", "Si -1.80 -2.05 -0.93", "Si 2.00 0.70 -2.04", "O 1.37 2.19 -1.66", "O 1.10 -0.36 -2.89", "O -2.51 -0.81 -1.68", "O -1.61 1.51 2.33", "O 3.16 0.08 -1.05", "O 2.68 -1.84 0.86", "O 1.49 -0.63 2.95", "Si -1.28 2.80 1.43", "Si 1.22 3.17 -0.39", "O -2.54 -2.27 0.49", "O 0.60 -2.89 2.03", "O -2.32 3.03 0.23", "Si 3.58 -1.32 -0.38", "O 3.04 1.32 2.05", "Si -3.05 0.49 -2.42", "O -1.89 1.24 -3.27", "Si 2.27 0.71 3.34", "O -3.41 -0.42 2.29", "Si -2.69 0.69 3.19", "O -1.83 -3.36 -1.89", "O 2.65 3.36 0.32", "O -3.76 1.54 -1.44", "Si -3.78 -1.63 1.29", "Si 1.03 -1.54 -3.97", "O 0.48 -2.91 -3.36", "O 1.25 1.82 3.91"], "highest_saddle": ["Sb 0.00 0.00 0.00", "O -1.82 1.42 0.34", "O 0.62 -2.15 -0.73", "Si -0.96 -1.58 -1.63", "Si -2.10 0.25 1.62", "O 2.04 -1.28 1.38", "O 0.17 2.73 -0.89", "Si 1.84 -2.45 0.24", "Si -1.27 2.85 -0.17", "O -1.93 -0.50 -2.48", "O 1.67 1.12 2.62", "O -2.04 -2.49 -0.78", "Si 2.70 0.09 1.93", "O -1.40 -0.33 3.04", "O -3.18 -0.86 1.08", "O 1.58 1.50 -2.83", "Si 1.49 2.75 -1.81", "O 3.52 0.83 0.75", "O -0.65 -2.81 2.44", "Si -3.37 -2.02 -0.02", "O -0.60 -2.53 -2.95", "O 3.33 -0.39 -2.23", "Si -0.82 -1.70 3.62", "O 2.82 2.81 -0.91", "O -1.10 3.78 1.12", "O 3.23 -2.54 -0.58", "O -3.10 1.34 2.41", "O 1.48 -3.80 1.05", "O -2.29 3.34 -1.30", "Si 2.54 0.34 -3.44", "Si -2.55 0.35 -3.65"]}, "notes_on_the_results": {"doubts": ["r²SCAN's barrier changed by +0.34 eV from the smaller supercell to the larger, so it may not be converged in the cell's size.", "The lowest form's or the saddle's largest moves, in the smaller cell and then in HSE06, add up to over 0.8 Å, so HSE06's value is less sure."]}, "warnings_in_any_run_including_those_set_aside": {"cutoff_below_recommended": "The cutoff of 420 eV is below the recommended 500 eV.", "barrier_in_doubt": "The path is highest at an end point, so it has no barrier, to the accuracy of force_tolerance.", "neb_end_point": "The first end point has a residual force of 1.79 eV/Å, so the barrier from this end point is underestimated.", "lost_moment": "An atom or the cell lost its initial magnetic moment."}, "run_times": ["a first look at one charge, with several r²SCAN relaxations side by side, in our DFT code (73 atoms): 290 s on 16 vCPUs (AMD EPYC).", "a stretch of the search, which is many r²SCAN relaxations and elastic bands, in our DFT code, 10 runs (73 to 244 atoms): 550 to 7,019 s each on 16 vCPUs (AMD EPYC).", "r²SCAN single point, in our DFT code, 2 runs (73 atoms): 12 to 16 s each on 16 vCPUs (AMD EPYC).", "r²SCAN single point, at the higher cutoff and on the finer mesh, in our DFT code, 6 runs (244 atoms): 41 to 61 s each on 16 vCPUs (AMD EPYC).", "relaxations in r²SCAN and then in HSE06, in our DFT code, 2 runs (73 atoms): 61 to 84 s each on 16 vCPUs (AMD EPYC).", "elastic bands in r²SCAN and then in HSE06, with their ends' relaxations, in our DFT code, 4 runs (73 atoms): 467 to 1,036 s each on 16 vCPUs (AMD EPYC).", "HSE06 single point, in our DFT code (73 atoms): 35 s on 16 vCPUs (AMD EPYC).", "r²SCAN single points that test a closed shell against spin-polarised states, in our DFT code (244 atoms): 152 s on 16 vCPUs (AMD EPYC).", "r²SCAN and HSE06 single points that test a closed shell against spin-polarised states, in our DFT code, 2 runs (73 atoms): 85 to 220 s each on 16 vCPUs (AMD EPYC)."]}